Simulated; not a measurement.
{"material": "amorphous Ti₀.₈Sc₀.₂O₁.₉ on Si", "family": "amorphous insulators on silicon, germanium and other cubic channels", "design": {"channel": "Si", "host": "Ti", "guest": "Sc", "share": 0.2, "nitrogen": 0}, "what": "one periodic stack of amorphous Ti₀.₈Sc₀.₂O₁.₉ and Si(001), with two interfaces", "formula": "Sc8Ti32O92Si88", "method": "A stack is periodic, with two abrupt interfaces on Si(001), and has no native oxide, interlayer, hydrogen or fixed charge. The insulator has just enough extra anions to take the electrons of the faces' cut bonds. The insulator was melted and quenched between the faces by the learned potential PET-MAD, with every mass set to 25 u, under restraints that keep the channel whole, its back bonds free of anions, the anions apart and the film unpolarised. Then r²SCAN relaxed it for up to about eight steps at one k-point, with the channel's inner planes held, and lined up the two sides by the potentials at their atoms. The insulator's edges are medians over 6 cells of the glass alone, which PET-MAD quenched and r²SCAN relaxed. They are from PBE0 with 1/ε∞ of exact exchange, in one snapshot of PET-MAD's zero-point and 300 K vibrations. The channel's edges are HSE06's at r²SCAN's lattice, with the valence edge raised as spin–orbit coupling raises r²SCAN's. The code is our DFT code, but for the channel's lattice and spin–orbit shift and the glass's ε∞, which are VASP's.", "check_against_measurements": {"summary": "This method failed its check, against internal photoemission from one group on 12 channels and photoemission from seven groups on silicon. Between channels, a change in the insulator's conduction edge over the channel's valence edge was 0.68 eV off (root mean square), where 0.5 was allowed and predicting no change gives 0.70. A change of insulator was 0.69 eV off for electrons, against 0.64, and 0.87 for holes, against 0.92. Without silica, both were about twice as far off as predicting no change. Against internal photoemission, the conduction edges of insulators other than silica lay 0.5 eV too low on silicon, on average, and 0.5 eV too high on germanium. Barriers for holes were 0.7 eV too high on average, and Al₂O₃'s and HfO₂'s on silicon 0.9 to 2.3 eV too high. Nine of the alloy channels weren't compared, SiGe among them. The channel's gap, which the barrier for electrons subtracts, is unchecked, as are the density, the permittivity and the bonds.", "properties": {}}, "caveats": ["The potential feels no long-range field, and it sets where the ions near the interface end up, and so the interface's dipole. Melting eight pairs again in r²SCAN moved their mean barriers by up to 0.7 eV, and the standard errors leave that out.", "A stack has a gap if r²SCAN gives it over 0.3 eV at its one k-point. The others are averaged in, and the mean is unsound if they are the majority.", "By our own rule, a cell is partly crystallised if its cations' strongest Bragg peak is over half a perfect crystal's. Glassy ones have 0.15 to 0.4 of it, and some lie between.", "The hybrid's gaps of these glasses can miss those of real films by about 2 eV either way. Silica's is 9.9 eV against a measured 8.9 (Afanas'ev and Stesmans, 2000)."], "against_photoemission": "This very pair wasn't compared. In the check's TiO₂ on Si, the barrier for holes is 1.13 eV above one group's measured value. This design may miss by another amount.", "this_stack": {"electron_barrier_ev": null, "hole_barrier_ev": null, "r2scan_gap_at_one_k_point_ev": 0.147}, "mean_of_all_stacks": {"electron_barrier_ev": null, "hole_barrier_ev": null, "percent_with_a_gap": 10.0}, "partly_crystallised": false, "strongest_bragg_peak_of_the_cations": 0.295, "mean_atom_of_the_channel_faces": {"bonds_to_insulator_anions": 2.0, "bonds_to_insulator_cations": 0.0, "bonds_along_the_face": 0.0, "share_with_under_four_bonds": 0.0}, "largest_force_left_ev_angstrom": 0.09, "quench_ps": 13.8, "structure_from_learned_potential": {"lattice_angstrom": [[10.88, 0.0, 0.0], [0.0, 10.88, 0.0], [0.0, 0.0, 30.296]], "sites_fractional": [["Si", 0.0031, 0.0407, 0.4534], ["Si", 0.2213, 0.2385, 0.453], ["Si", 0.0149, 0.5356, 0.4538], ["Si", 0.2314, 0.7342, 0.4502], ["Si", 0.5217, 0.0241, 0.4438], ["Si", 0.7237, 0.2352, 0.4478], ["Si", 0.5272, 0.5138, 0.4518], ["Si", 0.7273, 0.734, 0.4471], ["Si", 0.1174, 0.3823, 0.408], ["Si", 0.3699, 0.135, 0.4059], ["Si", 0.117, 0.8835, 0.4097], ["Si", 0.3744, 0.6201, 0.4075], ["Si", 0.6227, 0.3774, 0.4026], ["Si", 0.8736, 0.1367, 0.4025], ["Si", 0.625, 0.877, 0.4016], ["Si", 0.8756, 0.6306, 0.4045], ["Si", 0.0017, 0.2574, 0.3592], ["Si", 0.2484, 0.0005, 0.3618], ["Si", 0.0016, 0.7561, 0.3605], ["Si", 0.2494, 0.4984, 0.3612], ["Si", 0.4971, 0.2519, 0.359], ["Si", 0.7537, 0.0021, 0.3588], ["Si", 0.4965, 0.7473, 0.3599], ["Si", 0.7536, 0.5006, 0.3595], ["Si", 0.125, 0.125, 0.3142], ["Si", 0.375, 0.375, 0.3142], ["Si", 0.125, 0.625, 0.3142], ["Si", 0.375, 0.875, 0.3142], ["Si", 0.625, 0.125, 0.3142], ["Si", 0.875, 0.375, 0.3142], ["Si", 0.625, 0.625, 0.3142], ["Si", 0.875, 0.875, 0.3142], ["Si", 0.0, 0.0, 0.2693], ["Si", 0.25, 0.25, 0.2693], ["Si", 0.0, 0.5, 0.2693], ["Si", 0.25, 0.75, 0.2693], ["Si", 0.5, 0.0, 0.2693], ["Si", 0.75, 0.25, 0.2693], ["Si", 0.5, 0.5, 0.2693], ["Si", 0.75, 0.75, 0.2693], ["Si", 0.125, 0.375, 0.2244], ["Si", 0.375, 0.125, 0.2244], ["Si", 0.125, 0.875, 0.2244], ["Si", 0.375, 0.625, 0.2244], ["Si", 0.625, 0.375, 0.2244], ["Si", 0.875, 0.125, 0.2244], ["Si", 0.625, 0.875, 0.2244], ["Si", 0.875, 0.625, 0.2244], ["Si", 0.0, 0.25, 0.1796], ["Si", 0.25, 0.0, 0.1796], ["Si", 0.0, 0.75, 0.1796], ["Si", 0.25, 0.5, 0.1796], ["Si", 0.5, 0.25, 0.1796], ["Si", 0.75, 0.0, 0.1796], ["Si", 0.5, 0.75, 0.1796], ["Si", 0.75, 0.5, 0.1796], ["Si", 0.125, 0.125, 0.1347], ["Si", 0.375, 0.375, 0.1347], ["Si", 0.125, 0.625, 0.1347], ["Si", 0.375, 0.875, 0.1347], ["Si", 0.625, 0.125, 0.1347], ["Si", 0.875, 0.375, 0.1347], ["Si", 0.625, 0.625, 0.1347], ["Si", 0.875, 0.875, 0.1347], ["Si", 0.0013, 0.9986, 0.0881], ["Si", 0.2509, 0.2501, 0.0891], ["Si", 0.0056, 0.4949, 0.0899], ["Si", 0.2511, 0.7491, 0.0875], ["Si", 0.5063, 0.9947, 0.0919], ["Si", 0.7538, 0.246, 0.0907], ["Si", 0.5015, 0.4997, 0.0879], ["Si", 0.7513, 0.7477, 0.0888], ["Si", 0.1291, 0.372, 0.0416], ["Si", 0.3861, 0.1242, 0.0497], ["Si", 0.1252, 0.8772, 0.0413], ["Si", 0.3789, 0.6227, 0.0406], ["Si", 0.631, 0.3697, 0.0463], ["Si", 0.8748, 0.1227, 0.0435], ["Si", 0.6279, 0.8745, 0.0442], ["Si", 0.8778, 0.6179, 0.0464], ["Si", 0.9785, 0.2676, 0.9991], ["Si", 0.2811, 0.9918, 0.0036], ["Si", 0.0186, 0.7192, 0.0014], ["Si", 0.2337, 0.5162, 0.9951], ["Si", 0.5268, 0.2241, 0.0031], ["Si", 0.7313, 0.0163, 0.9982], ["Si", 0.4802, 0.7789, 0.9984], ["Si", 0.7748, 0.4729, 0.0022], ["O", 0.7086, 0.5744, 0.5427], ["Sc", 0.9901, 0.9962, 0.8211], ["O", 0.1114, 0.2915, 0.5766], ["O", 0.7724, 0.1918, 0.7179], ["O", 0.0883, 0.8391, 0.7991], ["O", 0.9382, 0.0055, 0.6579], ["O", 0.103, 0.7986, 0.6274], ["Ti", 0.6398, 0.5371, 0.905], ["O", 0.1266, 0.6325, 0.4639], ["O", 0.4231, 0.6153, 0.7596], ["O", 0.7952, 0.0099, 0.824], ["O", 0.6671, 0.6831, 0.8784], ["O", 0.0201, 0.1579, 0.8576], ["O", 0.2547, 0.4255, 0.7508], ["O", 0.7104, 0.4088, 0.8736], ["O", 0.2065, 0.6502, 0.7305], ["Ti", 0.1329, 0.1068, 0.9224], ["Ti", 0.8796, 0.5336, 0.5561], ["O", 0.549, 0.5133, 0.8156], ["Sc", 0.8585, 0.288, 0.864], ["O", 0.5182, 0.4415, 0.4982], ["Ti", 0.5693, 0.8093, 0.6691], ["Ti", 0.7876, 0.0069, 0.6281], ["O", 0.2581, 0.0798, 0.9603], ["O", 0.9492, 0.2795, 0.6579], ["O", 0.7801, 0.9543, 0.9531], ["O", 0.3872, 0.2667, 0.5859], ["Sc", 0.7794, 0.0957, 0.5334], ["O", 0.7869, 0.1521, 0.8987], ["Ti", 0.5024, 0.1114, 0.6002], ["O", 0.6028, 0.1792, 0.5609], ["O", 0.9439, 0.3562, 0.7445], ["O", 0.438, 0.0375, 0.817], ["O", 0.3045, 0.5023, 0.5773], ["Ti", 0.9472, 0.2127, 0.7142], ["Ti", 0.0653, 0.7407, 0.7473], ["O", 0.3647, 0.7599, 0.6633], ["O", 0.2665, 0.3045, 0.4984], ["Ti", 0.0745, 0.9093, 0.6681], ["O", 0.9676, 0.6162, 0.7652], ["O", 0.2944, 0.4809, 0.842], ["O", 0.1147, 0.156, 0.7106], ["Ti", 0.4, 0.6134, 0.61], ["O", 0.3731, 0.8811, 0.9877], ["O", 0.3422, 0.7592, 0.5816], ["O", 0.2347, 0.2273, 0.8037], ["Ti", 0.3871, 0.1796, 0.792], ["O", 0.9132, 0.0277, 0.4952], ["O", 0.1318, 0.6253, 0.9902], ["Ti", 0.2347, 0.843, 0.8385], ["O", 0.4838, 0.3224, 0.7755], ["O", 0.1864, 0.8752, 0.7186], ["O", 0.6082, 0.9414, 0.8848], ["O", 0.1741, 0.9746, 0.8638], ["Ti", 0.3329, 0.8917, 0.6229], ["O", 0.6222, 0.6297, 0.4556], ["Sc", 0.6352, 0.3842, 0.5445], ["O", 0.7095, 0.5315, 0.9591], ["O", 0.6363, 0.1134, 0.4597], ["Ti", 0.2582, 0.3456, 0.5574], ["O", 0.531, 0.4672, 0.6068], ["Ti", 0.3225, 0.7789, 0.7272], ["Ti", 0.3776, 0.4732, 0.7884], ["Ti", 0.1299, 0.2873, 0.8473], ["O", 0.7393, 0.2546, 0.8097], ["O", 0.8093, 0.3833, 0.5753], ["O", 0.8626, 0.695, 0.5853], ["Ti", 0.2616, 0.1556, 0.6873], ["O", 0.7551, 0.2773, 0.4981], ["O", 0.0081, 0.3936, 0.8533], ["Ti", 0.7701, 0.9942, 0.8926], ["O", 0.9765, 0.7807, 0.6983], ["O", 0.4449, 0.187, 0.6557], ["O", 0.5554, 0.7818, 0.5406], ["O", 0.2234, 0.2493, 0.8958], ["Ti", 0.0341, 0.8284, 0.9094], ["O", 0.6267, 0.1207, 0.9868], ["Ti", 0.5994, 0.3506, 0.8268], ["O", 0.7492, 0.9365, 0.5744], ["Ti", 0.7647, 0.1102, 0.7774], ["O", 0.8783, 0.3736, 0.9841], ["O", 0.0673, 0.9594, 0.9418], ["O", 0.9356, 0.0891, 0.7644], ["O", 0.3865, 0.7651, 0.8682], ["O", 0.1582, 0.7289, 0.8798], ["O", 0.4672, 0.9676, 0.4884], ["Sc", 0.3025, 0.6038, 0.8907], ["O", 0.4626, 0.2848, 0.961], ["Sc", 0.3834, 0.3444, 0.9098], ["O", 0.8024, 0.5436, 0.6709], ["O", 0.6017, 0.7848, 0.7957], ["Sc", 0.5944, 0.1846, 0.6997], ["O", 0.23, 0.013, 0.6493], ["O", 0.483, 0.2738, 0.8568], ["O", 0.5296, 0.7463, 0.949], ["Ti", 0.2103, 0.4847, 0.6978], ["O", 0.2989, 0.7855, 0.4938], ["O", 0.3403, 0.8422, 0.786], ["Ti", 0.8843, 0.5084, 0.7307], ["O", 0.5726, 0.6778, 0.6261], ["O", 0.121, 0.1308, 0.465], ["O", 0.4897, 0.9438, 0.6376], ["Sc", 0.9735, 0.6498, 0.639], ["Ti", 0.4234, 0.3601, 0.6418], ["O", 0.4757, 0.5155, 0.9048], ["O", 0.8714, 0.1477, 0.5864], ["Ti", 0.5991, 0.6295, 0.7704], ["Ti", 0.5094, 0.9207, 0.7797], ["O", 0.3549, 0.5263, 0.6617], ["O", 0.9607, 0.7396, 0.9521], ["O", 0.3845, 0.9947, 0.5713], ["O", 0.7383, 0.5304, 0.76], ["O", 0.7768, 0.781, 0.4953], ["Ti", 0.7187, 0.7467, 0.5506], ["O", 0.6128, 0.0534, 0.7553], ["O", 0.5676, 0.3801, 0.6814], ["O", 0.2588, 0.3246, 0.6683], ["O", 0.7155, 0.8752, 0.6631], ["O", 0.9523, 0.5065, 0.5012], ["Ti", 0.6361, 0.5363, 0.6624], ["Ti", 0.9505, 0.2979, 0.6002], ["O", 0.2674, 0.484, 0.9435], ["O", 0.3701, 0.1309, 0.7336], ["O", 0.0529, 0.5217, 0.6858], ["O", 0.9171, 0.8936, 0.875], ["O", 0.5999, 0.653, 0.7061], ["O", 0.0319, 0.2079, 0.9537], ["Ti", 0.5455, 0.7924, 0.8907], ["Ti", 0.4133, 0.8595, 0.53], ["O", 0.6572, 0.1112, 0.6416], ["O", 0.9951, 0.5019, 0.5984], ["O", 0.4826, 0.8661, 0.7223]]}, "structure_after_r2scan": {"lattice_angstrom": [[10.88, 0.0, 0.0], [0.0, 10.88, 0.0], [0.0, 0.0, 30.296]], "sites_fractional": [["Si", 0.0027, 0.0382, 0.4515], ["Si", 0.2206, 0.2329, 0.4512], ["Si", 0.017, 0.5295, 0.4511], ["Si", 0.2271, 0.7301, 0.4477], ["Si", 0.5232, 0.0192, 0.442], ["Si", 0.7197, 0.234, 0.4473], ["Si", 0.5227, 0.5177, 0.4491], ["Si", 0.7269, 0.7313, 0.4437], ["Si", 0.1194, 0.3787, 0.4069], ["Si", 0.3701, 0.1314, 0.4059], ["Si", 0.1148, 0.882, 0.4093], ["Si", 0.3713, 0.6212, 0.4056], ["Si", 0.6199, 0.3773, 0.4025], ["Si", 0.8728, 0.1382, 0.4026], ["Si", 0.6262, 0.8758, 0.3995], ["Si", 0.8761, 0.626, 0.4035], ["Si", 0.001, 0.256, 0.3585], ["Si", 0.2473, 0.9987, 0.3614], ["Si", 0.0009, 0.7545, 0.3599], ["Si", 0.2489, 0.4972, 0.3599], ["Si", 0.496, 0.2502, 0.3588], ["Si", 0.7546, 0.0035, 0.3581], ["Si", 0.496, 0.7465, 0.3588], ["Si", 0.752, 0.4984, 0.3589], ["Si", 0.125, 0.125, 0.3142], ["Si", 0.375, 0.375, 0.3142], ["Si", 0.125, 0.625, 0.3142], ["Si", 0.375, 0.875, 0.3142], ["Si", 0.625, 0.125, 0.3142], ["Si", 0.875, 0.375, 0.3142], ["Si", 0.625, 0.625, 0.3142], ["Si", 0.875, 0.875, 0.3142], ["Si", 0.0, 0.0, 0.2693], ["Si", 0.25, 0.25, 0.2693], ["Si", 0.0, 0.5, 0.2693], ["Si", 0.25, 0.75, 0.2693], ["Si", 0.5, 0.0, 0.2693], ["Si", 0.75, 0.25, 0.2693], ["Si", 0.5, 0.5, 0.2693], ["Si", 0.75, 0.75, 0.2693], ["Si", 0.125, 0.375, 0.2244], ["Si", 0.375, 0.125, 0.2244], ["Si", 0.125, 0.875, 0.2244], ["Si", 0.375, 0.625, 0.2244], ["Si", 0.625, 0.375, 0.2244], ["Si", 0.875, 0.125, 0.2244], ["Si", 0.625, 0.875, 0.2244], ["Si", 0.875, 0.625, 0.2244], ["Si", 0.0, 0.25, 0.1796], ["Si", 0.25, 0.0, 0.1796], ["Si", 0.0, 0.75, 0.1796], ["Si", 0.25, 0.5, 0.1796], ["Si", 0.5, 0.25, 0.1796], ["Si", 0.75, 0.0, 0.1796], ["Si", 0.5, 0.75, 0.1796], ["Si", 0.75, 0.5, 0.1796], ["Si", 0.125, 0.125, 0.1347], ["Si", 0.375, 0.375, 0.1347], ["Si", 0.125, 0.625, 0.1347], ["Si", 0.375, 0.875, 0.1347], ["Si", 0.625, 0.125, 0.1347], ["Si", 0.875, 0.375, 0.1347], ["Si", 0.625, 0.625, 0.1347], ["Si", 0.875, 0.875, 0.1347], ["Si", 0.9998, 0.9995, 0.089], ["Si", 0.2504, 0.2508, 0.0895], ["Si", 0.005, 0.4949, 0.0897], ["Si", 0.2503, 0.7489, 0.0881], ["Si", 0.5075, 0.9935, 0.0922], ["Si", 0.7518, 0.2473, 0.0911], ["Si", 0.5005, 0.5005, 0.0882], ["Si", 0.7505, 0.748, 0.0889], ["Si", 0.1284, 0.3715, 0.041], ["Si", 0.3861, 0.1241, 0.0513], ["Si", 0.1226, 0.8769, 0.0427], ["Si", 0.3762, 0.6229, 0.0407], ["Si", 0.6281, 0.3704, 0.0463], ["Si", 0.871, 0.1213, 0.0445], ["Si", 0.6262, 0.8726, 0.0432], ["Si", 0.8756, 0.6177, 0.0462], ["Si", 0.9722, 0.2677, 0.0015], ["Si", 0.2782, 0.9921, 0.0068], ["Si", 0.0187, 0.7198, 0.0028], ["Si", 0.2312, 0.5183, 0.9952], ["Si", 0.5256, 0.222, 0.0044], ["Si", 0.729, 0.0166, 0.9984], ["Si", 0.4729, 0.7807, 0.999], ["Si", 0.7717, 0.4728, 0.0025], ["O", 0.717, 0.5678, 0.5381], ["Sc", 0.9924, 0.9831, 0.8189], ["O", 0.1033, 0.2678, 0.5738], ["O", 0.7779, 0.1854, 0.716], ["O", 0.0827, 0.8219, 0.7923], ["O", 0.9394, 0.9961, 0.6538], ["O", 0.14, 0.8261, 0.62], ["Ti", 0.639, 0.5308, 0.904], ["O", 0.1248, 0.6286, 0.4637], ["O", 0.4248, 0.6042, 0.7557], ["O", 0.7936, 0.0005, 0.8223], ["O", 0.6596, 0.6783, 0.8778], ["O", 0.0163, 0.1444, 0.8585], ["O", 0.2562, 0.4114, 0.7486], ["O", 0.7101, 0.4041, 0.8714], ["O", 0.2085, 0.638, 0.7281], ["Ti", 0.1309, 0.1135, 0.9265], ["Ti", 0.8835, 0.5227, 0.5526], ["O", 0.548, 0.502, 0.8121], ["Sc", 0.8533, 0.2797, 0.8622], ["O", 0.5098, 0.4502, 0.4967], ["Ti", 0.57, 0.798, 0.6628], ["Ti", 0.791, 0.9959, 0.6234], ["O", 0.2479, 0.0918, 0.9671], ["O", 0.9474, 0.2684, 0.6556], ["O", 0.7808, 0.9558, 0.9529], ["O", 0.3791, 0.2364, 0.5841], ["Sc", 0.7723, 0.085, 0.5287], ["O", 0.7792, 0.1455, 0.8963], ["Ti", 0.4889, 0.0798, 0.5987], ["O", 0.5903, 0.1168, 0.5577], ["O", 0.9564, 0.341, 0.7425], ["O", 0.4496, 0.028, 0.8125], ["O", 0.3055, 0.4649, 0.5842], ["Ti", 0.9497, 0.1992, 0.7116], ["Ti", 0.0673, 0.7297, 0.739], ["O", 0.3626, 0.7368, 0.6586], ["O", 0.2668, 0.2979, 0.4973], ["Ti", 0.0875, 0.9212, 0.6651], ["O", 0.9597, 0.612, 0.7569], ["O", 0.295, 0.4813, 0.8394], ["O", 0.1091, 0.1177, 0.7028], ["Ti", 0.405, 0.5957, 0.6099], ["O", 0.3686, 0.8853, 0.9866], ["O", 0.3496, 0.7264, 0.5766], ["O", 0.2275, 0.2121, 0.8024], ["Ti", 0.381, 0.1652, 0.7894], ["O", 0.9119, 0.023, 0.4934], ["O", 0.1313, 0.6289, 0.9875], ["Ti", 0.2312, 0.8277, 0.8307], ["O", 0.4756, 0.3085, 0.7765], ["O", 0.1931, 0.8635, 0.714], ["O", 0.6073, 0.9338, 0.8847], ["O", 0.1811, 0.9673, 0.8482], ["Ti", 0.3118, 0.8604, 0.6157], ["O", 0.6181, 0.6334, 0.455], ["Sc", 0.6358, 0.4019, 0.5402], ["O", 0.7069, 0.5293, 0.9584], ["O", 0.6373, 0.1078, 0.4592], ["Ti", 0.2518, 0.3219, 0.5565], ["O", 0.5344, 0.4463, 0.6026], ["Ti", 0.3275, 0.7644, 0.7226], ["Ti", 0.3769, 0.4644, 0.7869], ["Ti", 0.1237, 0.2702, 0.8459], ["O", 0.7338, 0.2426, 0.8085], ["O", 0.8066, 0.3773, 0.5741], ["O", 0.8706, 0.6801, 0.583], ["Ti", 0.2643, 0.1419, 0.6847], ["O", 0.7433, 0.273, 0.4991], ["O", 0.0043, 0.3799, 0.8486], ["Ti", 0.7689, 0.9867, 0.8923], ["O", 0.9935, 0.7724, 0.6866], ["O", 0.4467, 0.1756, 0.655], ["O", 0.5668, 0.7762, 0.5402], ["O", 0.2182, 0.2451, 0.8959], ["Ti", 0.0328, 0.8156, 0.9082], ["O", 0.6246, 0.1202, 0.986], ["Ti", 0.5948, 0.3394, 0.8269], ["O", 0.7646, 0.9184, 0.5701], ["Ti", 0.7661, 0.0991, 0.7757], ["O", 0.8744, 0.3731, 0.9844], ["O", 0.094, 0.9491, 0.9326], ["O", 0.9366, 0.0797, 0.7636], ["O", 0.3849, 0.7579, 0.8653], ["O", 0.1542, 0.7225, 0.8767], ["O", 0.4718, 0.9554, 0.4863], ["Sc", 0.3021, 0.6008, 0.8896], ["O", 0.4589, 0.2837, 0.9626], ["Sc", 0.3805, 0.3409, 0.9117], ["O", 0.8082, 0.5286, 0.6693], ["O", 0.6048, 0.7729, 0.789], ["Sc", 0.6029, 0.1726, 0.6951], ["O", 0.2505, 0.0093, 0.6471], ["O", 0.4831, 0.269, 0.8597], ["O", 0.5175, 0.7419, 0.949], ["Ti", 0.2156, 0.4679, 0.6951], ["O", 0.2978, 0.7771, 0.4919], ["O", 0.3455, 0.8313, 0.7809], ["Ti", 0.8831, 0.489, 0.7287], ["O", 0.5727, 0.6548, 0.6235], ["O", 0.12, 0.1273, 0.465], ["O", 0.4882, 0.9182, 0.6302], ["Sc", 0.9596, 0.6213, 0.6385], ["Ti", 0.4184, 0.3419, 0.6356], ["O", 0.4752, 0.5088, 0.903], ["O", 0.859, 0.1386, 0.5841], ["Ti", 0.5989, 0.6158, 0.766], ["Ti", 0.5135, 0.9102, 0.7738], ["O", 0.3661, 0.5067, 0.6628], ["O", 0.9559, 0.7467, 0.9544], ["O", 0.365, 0.9658, 0.5673], ["O", 0.7365, 0.5076, 0.7563], ["O", 0.7829, 0.7794, 0.4914], ["Ti", 0.7296, 0.7499, 0.5466], ["O", 0.6197, 0.0392, 0.7493], ["O", 0.5728, 0.3661, 0.6781], ["O", 0.2563, 0.3091, 0.6656], ["O", 0.7188, 0.8565, 0.6567], ["O", 0.9567, 0.4916, 0.4987], ["Ti", 0.6366, 0.5175, 0.6603], ["Ti", 0.9447, 0.287, 0.5975], ["O", 0.2676, 0.484, 0.9435], ["O", 0.3646, 0.1126, 0.7327], ["O", 0.0593, 0.5082, 0.6826], ["O", 0.9182, 0.8878, 0.874], ["O", 0.6032, 0.6378, 0.7027], ["O", 0.0177, 0.2021, 0.9552], ["Ti", 0.539, 0.7875, 0.8913], ["Ti", 0.4179, 0.8449, 0.5257], ["O", 0.6574, 0.0908, 0.6401], ["O", 0.9954, 0.4823, 0.5968], ["O", 0.4841, 0.8547, 0.7162]]}, "definitions": "The barrier for holes is the channel's valence edge less the insulator's, and that for electrons is the insulator's conduction edge less the channel's. By our own rule, the glass's valence edge passes over one filled level for every 20 anions, which in oxides usually puts it 0.2 to 0.7 eV under the highest, and with nitrogen can put it further. Its conduction edge passes over up to as many empty levels that are spread over fewer than ten atoms.", "notes_on_the_results": {"why_null": "Most of this design's stacks have no gap, so charge can cross their interfaces and pin the line-up. The mean barriers are left null, as are those of each stack with no gap."}, "run_times": ["r²SCAN and HSE06 on the channel's crystal in our DFT code (8 atoms): 26 s on 16 vCPUs (Intel Xeon).", "melt, quench and vibrations of the glass with PET-MAD, 6 runs (116 atoms): 2,890 to 3,212 s each on 4 vCPUs (AMD EPYC).", "r²SCAN relaxation of the glass in our DFT code, 6 runs (116 atoms): 188 to 432 s each on 16 vCPUs (AMD EPYC, Intel Xeon).", "levels of the glass in our DFT code, once with HSE06 and twice with dielectric-dependent PBE0, 6 runs (116 atoms): 326 to 582 s each on 16 vCPUs (AMD EPYC, Intel Xeon).", "melt and quench of the insulator on the channel with PET-MAD, 10 runs (220 atoms): 549 to 1,225 s each on 16 vCPUs (AMD EPYC, Intel Xeon).", "r²SCAN relaxation of the stack in our DFT code, 10 runs (220 atoms): 139 to 567 s each on 16 vCPUs (AMD EPYC, Intel Xeon)."]}